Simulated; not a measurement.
{"formula": "TlYMgBr6", "space_group": "P-31c", "property": "orbital make-up of the electronic states", "method": {"name": "r²SCAN+rVV10, with Löwdin's projections of the states", "program": "our DFT code", "known_error": "In our tests on 61 crystals, our DFT code and VASP agreed within 0.05 eV on a centre and 1 point on a share nine times in ten, but another choice of orbitals often changes a share by 10 to 60% of itself, and typically moves a centre by 0.1 eV, or by 0.3 for an early metal's d and 0.7 for a metal's p."}, "notes": ["Our DFT code projects the states on free atoms' orbitals, made orthogonal by Löwdin's method, and our own script averages over energy, so counts and shares are approximate.", "A shell's centre is the mean energy of the middle 80% of its filled states, over all its element's atoms, and its marks are the means around their 10% and 90% points. Its count includes its share of the bonds, so a formally empty shell has one too.", "Energies are from the valence-band top, and states are counted down to −17 eV. A shell may have gaps between its marks, so its centre is a mean and needn't be a level. Weight in a distant band can pull a mark far out, and the centre too.", "The shares of the highest filled and the lowest empty state are means over any states that are degenerate with them. Those within 0.3 eV can differ, since a flatter band nearby can outweigh that state.", "The rest of the states lies in shells that aren't named, such as most elements' outer s, or in no orbital, as between the atoms. Most metals' empty p shells aren't projected on, so their neighbours' counts and shares take in part of that weight.", "The d shell of Y is wide enough to take in part of the neighbours' states, so its weight in the filled states can be too high.", "These states are calculated without spin–orbit coupling, which would split Br 4p and Tl 6p.", "The remaining notes are on the crystal's structure and ground state.", "The gap of a halide in r²SCAN+rVV10 is typically 25 to 35% too narrow, by our tests.", "With spin–orbit coupling a gap in r²SCAN+rVV10 is usually too narrow, so it needn't be nearer the real one than the gap without."], "values": {"filled_shells": {"Tl 6s": {"electrons_per_atom": 2.0, "centre_eV": -3.25, "lower_mark_eV": -4.6, "upper_mark_eV": -0.3}, "Tl 6p": {"electrons_per_atom": 0.8, "centre_eV": null, "lower_mark_eV": null, "upper_mark_eV": -1.4}, "Y 4d": {"electrons_per_atom": 1.7, "centre_eV": null, "lower_mark_eV": null, "upper_mark_eV": -1.3}, "Br 4p": {"electrons_per_atom": 5.5, "centre_eV": -1.85, "lower_mark_eV": -3.2, "upper_mark_eV": -0.9}}, "shares_within_0.3_eV_of_the_valence_band_top_percent": {"Br 4p": 69, "Tl 6s": 27, "Y 4d": 2, "the rest": 2}, "shares_within_0.3_eV_of_the_conduction_band_bottom_percent": {"Y 4d": 73, "Tl 6p": 10, "Br 4p": 6, "the rest": 11}, "shares_of_the_highest_filled_state_percent": {"Br 4p": 70, "Tl 6s": 28, "the rest": 2}, "shares_of_the_lowest_empty_state_percent": {"Y 4d": 62, "Tl 6p": 10, "Br 4p": 1, "the rest": 26}}, "structure": {"cell": {"a": 7.089, "c": 13.919}, "sites": [["Tl", "2b", 0, 0, 0], ["Y", "2c", "1/3", "2/3", 0.25], ["Mg", "2d", "2/3", "1/3", 0.25], ["Br", "12i", 0.0122, 0.3797, 0.6365]], "relaxed_in": "r²SCAN+rVV10", "starting_structure": "a calculated one from the Alexandria database"}, "ground_state": {"method": "r²SCAN+rVV10", "program": "our DFT code", "energy_above_hull_meV_per_atom": 35, "magnetic_order": "none"}, "notes_on_the_results": {"notes": ["Part of Tl 6p lies far down, among the s bands, which pull its lower mark down to −14.1 eV, and can pull its centre too, which comes out at −4.58 eV, so neither is given as a value.", "Part of Y 4d lies far down, among the s bands, which pull its lower mark down to −13.5 eV, and can pull its centre too, which comes out at −3.37 eV, so neither is given as a value."]}, "run_times": {"this_property": ["Our DFT code, r²SCAN+rVV10 single point with density of states (18 atoms, 48 k-points, 324-point k-mesh for the density of states): 21 s on 16 vCPUs (AMD EPYC)."]}}